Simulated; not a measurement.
{"formula": "Sc3CoIr2Sn3", "space_group": "P-62m", "property": "electric field gradients and quadrupole couplings", "method": {"name": "r²SCAN", "program": "dft", "known_error": "These runs use the DFT code's usual PAW data, as the ground state did."}, "notes": ["The gradients are for atoms at rest. Vzz is the tensor's principal value of largest size. A coupling is the size of eQVzz/h, for the isotope's tabulated quadrupole moment Q (Stone, IAEA, INDC(NDS)-0833, 2021).", "Spin–orbit coupling is left out, which can move the gradients at and beside Ir and Sn. In our tests it moved some heavy elements' by next to nothing, and Bi's in Bi₂Se₃ by over half.", "The gradients are those of the magnetic state, whose order, uneven filling of the orbitals or slight distortion can give a site a gradient or an asymmetry that the structure's symmetry forbids. Where it makes a site's atoms differ, the largest is given. An NQR line leaves out the hyperfine field of that order, which would split it.", "The remaining notes are on the crystal's structure and ground state.", "r²SCAN can give a metal moments that are too large, or that the real one lacks, and can choose the wrong order."], "caution": "Some of these results are doubtful; see the notes after them.", "structure": {"cell": {"a": 7.546, "c": 3.295}, "sites": [["Sc", "3f", 0.3948, 0, 0], ["Co", "1a", 0, 0, 0], ["Ir", "2d", "1/3", "2/3", 0.5], ["Sn", "3g", 0.7307, 0, 0.5]], "relaxed_in": "r²SCAN", "starting_structure": "a guess, made by putting other elements into another crystal's structure, and relaxing or resizing it with learned potentials"}, "values": {"sites": {"Sc": {"Vzz_1e21_V_per_m2": 3.29, "asymmetry": 0.51, "isotope": "45Sc", "quadrupole_coupling_size_MHz": 17.5, "highest_NQR_line_MHz": 3.64}, "Co": {"Vzz_1e21_V_per_m2": 13.2, "asymmetry": 0.01, "isotope": "59Co", "quadrupole_coupling_size_MHz": 134, "highest_NQR_line_MHz": 28.8}, "Ir": {"Vzz_1e21_V_per_m2": 31.4, "asymmetry": 0.0, "Vzz_axis": "along c", "isotope": "191Ir", "quadrupole_coupling_size_MHz": 619, "highest_NQR_line_MHz": 309}, "Sn": {"Vzz_1e21_V_per_m2": 13.3, "asymmetry": 0.34}}}, "ground_state": {"method": "r²SCAN", "program": "dft", "energy_above_hull_meV_per_atom": 0, "magnetic_order": "antiferromagnetic", "kind_of_order_is_decided_in_this_method": false}, "notes_on_the_results": {"notes": ["By Löwdin's projections in the DFT code, Ir's d orbitals hold 8.16 electrons, and dxy + dx²−y² − (dxz + dyz)/2 − dz² is +0.10, with z along the axis of Vzz. These counts move charge from anions to cations, so they compare only between sites with like neighbours, and to about 0.03 electron. A positive imbalance makes Vzz more positive, but uneven p orbitals, which aren't counted, often outweigh it.", "The gradient at Ir is less sure than the known error says.", "At Sc, Co and Sn, a coarser mesh of k-points may change the gradient by up to a quarter, or by 0.04 × 10²¹ V/m² where it is small.", "The remaining notes are on the crystal's structure and ground state.", "The magnetic order is undecided, since the lowest states are too close to rank with confidence."]}, "run_times": {"this_property": ["r²SCAN single point with electric field gradients (18 atoms, 600 k-points, spin-polarised): 2.5 min on 16 vCPUs (Intel Xeon).", "r²SCAN single point with electric field gradients on a coarser k-mesh as a check (18 atoms, 288 k-points, spin-polarised): 77 s on 16 vCPUs (Intel Xeon).", "r²SCAN single point (18 atoms, 360 k-points, spin-polarised): 96 s on 16 vCPUs (AMD EPYC).", "Together these used 86 vCPU-minutes."]}}